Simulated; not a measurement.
{"formula": "BaY2Pt9", "space_group": "R-3m", "property": "plasma frequency and Fermi velocity", "method": {"name": "r²SCAN", "program": "The DFT code and BoltzTraP2 26.3.1", "known_error": "In our tests on 28 metals, its plasma frequencies missed the measured ones by 13% in the median and were mostly too high, most of all in the magnets Fe and FeSn, at 1.7 and 2.6 times the measured."}, "notes": ["BoltzTraP2 interpolated the bands from 663 irreducible k-points. The sums over the Fermi surface are at 300 K, without spin–orbit coupling. The plasma frequency is Drude's, unscreened. All electrons are taken to have one mean free path λ, which isn't calculated. Correlations that make electrons heavier are left out."], "structure": {"cell": {"a": 5.475, "c": 26.256}, "sites": [["Ba", "3a", 0, 0, 0], ["Y", "6c", 0, 0, 0.1407], ["Pt", "3b", 0, 0, 0.5], ["Pt", "6c", 0, 0, 0.3321], ["Pt", "18h", 0.1641, 0.8359, 0.2469]], "relaxed_in": "r²SCAN", "starting_structure": "a calculated one from the Alexandria database"}, "values": {"plasma_frequency_eV": 3.47, "rms_fermi_velocity_1e5_m_per_s": 3.65, "resistivity_times_mean_free_path_1e-16_ohm_m2": 15.8, "lowest_plasma_frequency_eV": 2.66, "highest_plasma_frequency_eV": 3.81, "resistivity_times_mean_free_path_along_best_axis_1e-16_ohm_m2": 13.3, "resistivity_times_mean_free_path_along_worst_axis_1e-16_ohm_m2": 25.3}, "ground_state": {"method": "r²SCAN", "program": "dft", "energy_above_hull_meV_per_atom": 37, "magnetic_order": "none"}, "notes_on_the_results": {"notes": ["The plasma frequency is 3.81 eV in the ab plane and 2.66 along c, with a root mean square of 3.47. On their own k-mesh, these sums have 0.66 states per eV and atom at the Fermi level.", "The resistivity times λ is 13.3 × 10⁻¹⁶ Ω m² in the ab plane and 25.3 along c, with a harmonic mean of 15.8."]}, "run_times": {"this_property": ["r²SCAN single point with band energies (12 atoms, 196 k-points, bands at 48 k-points): 30 s on 4 vCPUs (Intel Xeon).", "r²SCAN single point with band energies, 6 runs (12 atoms, 196 k-points): from 9 s (bands at 98 k-points) to 51 s (bands at 320 k-points) on 16 vCPUs, summing to 2.8 min.", "BoltzTraP2, band interpolation and Boltzmann transport, 4 runs (12 atoms, 7 bands): from 3 s (48 irreducible k-points) to 7 s (663 irreducible k-points) on 4 vCPUs (AMD EPYC), summing to 18 s.", "Together these used 48 vCPU-minutes."]}}